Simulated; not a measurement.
{"formula": "LaNi4CuGa2", "space_group": "R-3m", "property": "electric field gradients and quadrupole couplings", "method": {"name": "r²SCAN", "program": "our DFT code", "known_error": "In our tests on 74 crystals, 83 quadrupole couplings of various elements lay typically 10% from the measured ones, and within 25% four times in five, though small ones can be far off."}, "notes": ["The gradients are for atoms at rest. Vzz is the tensor's principal value of largest size. A coupling is the size of eQVzz/h, for the isotope's tabulated quadrupole moment Q (Stone, IAEA, INDC(NDS)-0833, 2021). A site's number counts its element's sites in the structure's order."], "caution": "Some of these results are doubtful; see the notes after them.", "structure": {"cell": {"a": 3.996, "c": 25.419}, "sites": [["La", "3a", 0, 0, 0], ["Ni", "6c", 0, 0, 0.132], ["Ni", "6c", 0, 0, 0.4083], ["Cu", "3b", 0, 0, 0.5], ["Ga", "6c", 0, 0, 0.2318]], "relaxed_in": "r²SCAN", "starting_structure": "a calculated one from the Alexandria database"}, "values": {"sites": {"La": {"Vzz_1e21_V_per_m2": -18.2, "asymmetry": 0.0, "isotope": "139La", "quadrupole_coupling_size_MHz": 90.9, "highest_NQR_line_MHz": 19.5}, "Ni1": {"Vzz_1e21_V_per_m2": 1.32, "asymmetry": 0.0, "isotope": "61Ni", "quadrupole_coupling_size_MHz": 5.19, "highest_NQR_line_MHz": 2.59}, "Ni2": {"Vzz_1e21_V_per_m2": -1.33, "asymmetry": 0.0, "isotope": "61Ni", "quadrupole_coupling_size_MHz": 5.2, "highest_NQR_line_MHz": 2.6}, "Cu": {"Vzz_1e21_V_per_m2": 0.43, "asymmetry": 0.0, "Vzz_axis": "along c (towards a neighbouring Ni)", "isotope": "63Cu", "quadrupole_coupling_size_MHz": 2.28, "highest_NQR_line_MHz": 1.14}, "Ga": {"Vzz_1e21_V_per_m2": 5.5, "asymmetry": 0.0, "isotope": "69Ga", "quadrupole_coupling_size_MHz": 22.8, "highest_NQR_line_MHz": 11.4}}}, "ground_state": {"method": "r²SCAN", "program": "our DFT code", "energy_above_hull_meV_per_atom": 66, "magnetic_order": "none"}, "notes_on_the_results": {"notes": ["By Löwdin's projections, Cu's d orbitals hold 9.72 electrons, and dxy + dx²−y² − (dxz + dyz)/2 − dz² is 0.00, with z along the axis of Vzz. These counts move charge from anions to cations, so they compare only between sites with like neighbours, and to about 0.03 electron. A positive imbalance makes Vzz more positive, but uneven p orbitals, which aren't counted, often outweigh it.", "The gradient at Ni1 and Ni2 is less sure than the known error says. In our repeats of gradients over 0.3 × 10²¹ V/m² that passed our other checks, our DFT code's and VASP's sizes differed by over a quarter at 17 of 48 sites of Ni and 12 of 44 of Ir, against 4% of all others.", "At La, Ni1, Ni2 and Ga, a coarser mesh of k-points may change the gradient by up to a quarter, or by 0.04 × 10²¹ V/m² where it is small."]}, "run_times": {"this_property": ["Our DFT code, r²SCAN single point with electric field gradients, 2 runs (8 atoms): 17 s (2,000 k-points) and 25 s (4,096 k-points) on 16 vCPUs (AMD EPYC).", "Our DFT code, r²SCAN single point (8 atoms, 800 k-points): 41 s on 4 vCPUs (AMD EPYC).", "Together these used 14 vCPU-minutes."]}}